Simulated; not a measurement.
{"material": "monolayer ZrSe₂ on As(0001)", "family": "contacts to monolayer semiconductors", "design": {"channel": "ZrSe2", "contact": "As", "face": null}, "system": "monolayer ZrSe₂ on As(0001)", "channel": "ZrSe₂", "contact": "As", "contact_structure": "arsenic type", "contact_face": "(0001)", "method": "One unstrained sheet on a slab of the contact, relaxed in r²SCAN+rVV10 by our DFT code, with 0.1 eV of Gaussian smearing, from a structure that the learned potential PET-MAD had chosen and relaxed. The free sheet's HSE06 band edges, with spin–orbit shifts from r²SCAN in VASP, are placed by the electrostatic potential at the sheet's innermost atoms. The values are the cells' weighted mean.", "check_against_measurements": {"summary": "Against published spectra of 18 monolayers on clean conductors (such as those of Bruix et al.), hole barriers were 0.20 eV off (root mean square, and 0.64 at worst), and the change from one channel to another 0.13 eV off, while three monolayer transistors' electron barriers (Xing et al. and Liu et al.) were 0.16 to 0.63 eV under the calculated ones. The change from one contact to another is much less sure: in those spectra it was 0.23 eV off, no better than predicting no change (0.20), and in devices, mostly of thicker flakes that were calculated as one sheet, it was 0.34 eV off against 0.42, a gain that rests on one laboratory's series, with only 5 of 14 large calculated changes measured at half their size or more. One more measured contact gave no result, as its relaxation didn't settle. A later comparison, with one spectrum each of MoSSe, WSSe, PtTe₂, phosphorene, arsenene and PbI₂ (such as that of Sakano et al.), was worse: their hole barriers were 0.38 eV off (0.73 for phosphorene), and a change of channel 0.41 eV, against 0.73 for predicting none. Beyond those, only the dichalcogenides of Mo and W, PtSe₂, InSe and GaSe were compared. The other properties, the metallic compounds and most of the other contacts weren't.", "properties": {"electron barrier": {"bar": "missed, with an error of 0.23 eV in a change of contact in spectra, against 0.20 for predicting no change, though it met the bar in devices and, over all the spectra, for a change of channel", "least_change_taken_as_resolved": "0.45 eV"}, "hole barrier": {"bar": "missed, with an error of 0.23 eV in a change of contact in spectra, against 0.20 for predicting no change, though it met the bar in devices and, over all the spectra, for a change of channel", "least_change_taken_as_resolved": "0.45 eV"}}, "failed": {"a barrier's change between two contacts, against spectra": "an error in a change of 0.23 eV, against a bar of 0.40 and 0.20 for predicting no change, though it beat that against devices"}}, "limits": "This is an ideal, clean and static contact to an undoped sheet, unlike a metal that is evaporated straight onto one. The free sheet's edges are moved rigidly, which leaves out the contact's screening of the gap and the mixing of their states. Barriers read from transistors can be far lower. Only pure Fe, Co and Ni have spin, and no charge density wave is looked for, though a contact's free top layer can relax into one. The sheet can shift one thin slab's work function by up to about 0.3 eV.", "definitions": "The electron barrier is the sheet's conduction edge less the Fermi level, and the hole barrier the Fermi level less its valence edge. The spacing is between the two facing planes of atoms. The work of separation parts the two without letting either relax.", "free_sheet": {"structure": "1T", "lattice_A": [3.792, 3.792], "ionisation_energy_eV": 6.015, "electron_affinity_eV": 4.972}, "values": {"electron_barrier_eV": 0.236, "hole_barrier_eV": 0.806, "work_function_of_slab_underside_eV": 4.543, "vacuum_level_change_on_adding_sheet_eV": 0.591, "rigid_work_of_separation_J_per_m2": 0.391, "spacing_between_outer_planes_A": 2.742}, "cells": [{"contact_thickness": "6 planes", "contact_strains": [0.0089, 0.0089], "area_A2": 12.45, "weight": 0.5, "values": {"electron_barrier_eV": 0.239, "hole_barrier_eV": 0.804, "work_function_of_slab_underside_eV": 4.561, "vacuum_level_change_on_adding_sheet_eV": 0.576, "rigid_work_of_separation_J_per_m2": 0.381, "spacing_between_outer_planes_A": 2.743}, "largest_force_eV_per_A": 0.002, "structure_from_learned_potential": {"cell_A": [[3.792, 0.0, 0.0], [-1.896, 3.284, 0.0], [0.0, 0.0, 28.777]], "symbols": ["Zr", "Se", "Se", "As", "As", "As", "As", "As", "As"], "positions_A": [[1.881, 1.073, 20.222], [1.884, 3.268, 21.777], [3.78, 2.171, 18.645], [-0.005, -0.01, 15.736], [1.89, 1.084, 14.458], [0.0, 2.19, 11.994], [-1.896, 3.284, 10.714], [1.896, 1.095, 8.288], [0.0, 2.19, 7.0]]}, "structure_after_dft": {"cell_A": [[3.792, 0.0, 0.0], [-1.896, 3.284, 0.0], [0.0, 0.0, 28.777]], "symbols": ["Zr", "Se", "Se", "As", "As", "As", "As", "As", "As"], "positions_A": [[1.895, 1.092, 19.992], [1.894, 3.281, 21.55], [3.791, 2.186, 18.399], [-0.0, -0.001, 15.656], [1.896, 1.094, 14.376], [0.0, 2.19, 12.117], [-1.896, 3.284, 10.853], [1.896, 1.095, 8.592], [0.0, 2.19, 7.313]]}}, {"contact_thickness": "8 planes", "contact_strains": [0.0089, 0.0089], "area_A2": 12.45, "weight": 0.5, "values": {"electron_barrier_eV": 0.234, "hole_barrier_eV": 0.808, "work_function_of_slab_underside_eV": 4.525, "vacuum_level_change_on_adding_sheet_eV": 0.607, "rigid_work_of_separation_J_per_m2": 0.401, "spacing_between_outer_planes_A": 2.742}, "largest_force_eV_per_A": 0.008, "structure_from_learned_potential": {"cell_A": [[3.792, 0.0, 0.0], [-1.896, 3.284, 0.0], [0.0, 0.0, 32.69]], "symbols": ["Zr", "Se", "Se", "As", "As", "As", "As", "As", "As", "As", "As"], "positions_A": [[1.892, 1.077, 24.136], [1.894, 3.274, 25.69], [3.792, 2.176, 22.558], [-0.001, -0.008, 19.661], [1.895, 1.086, 18.381], [0.0, 2.19, 15.978], [-1.896, 3.284, 14.69], [1.896, 1.095, 11.985], [0.0, 2.19, 10.701], [-1.896, 3.284, 8.289], [1.896, 1.095, 7.0]]}, "structure_after_dft": {"cell_A": [[3.792, 0.0, 0.0], [-1.896, 3.284, 0.0], [0.0, 0.0, 32.69]], "symbols": ["Zr", "Se", "Se", "As", "As", "As", "As", "As", "As", "As", "As"], "positions_A": [[1.896, 1.093, 23.755], [1.896, 3.282, 25.313], [3.792, 2.188, 22.162], [0.0, -0.001, 19.421], [1.896, 1.094, 18.141], [0.0, 2.19, 15.859], [-1.896, 3.284, 14.594], [1.896, 1.095, 12.36], [0.0, 2.19, 11.098], [-1.896, 3.284, 8.83], [1.896, 1.095, 7.55]]}}], "notes_on_the_results": {"notes": ["in the slab's own method the sheet's conduction edge lies at +0.06 eV from the Fermi level, so with 0.1 eV of smearing electrons enter that band and hold the Fermi level there; the electron barrier uses HSE06's edge with its spin–orbit shift, which lies at +0.18 eV from that one"]}, "run_times": ["starting structure from the learned potential PET-MAD, 2 runs (9 to 11 atoms): 17 to 25 s each on 16 vCPUs (AMD EPYC).", "r²SCAN+rVV10 relaxation in our DFT code, 2 runs (9 to 11 atoms): 89 to 101 s each on 16 vCPUs (Intel Xeon).", "r²SCAN+rVV10 single point in our DFT code, 2 runs (9 to 11 atoms): 20 to 26 s each on 16 vCPUs (AMD EPYC, Intel Xeon).", "r²SCAN+rVV10 single points on the whole and its two parts in our DFT code, 2 runs (9 to 11 atoms): 19 to 30 s each on 16 vCPUs (AMD EPYC)."]}